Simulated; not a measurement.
{"subject": "A step of wet etching: the Si–Br bond of Si(SiH₃)₃–Br, attacked in water by water, helped by NH₃, with 3 further water molecules", "context": "The cluster is a free molecule that stands for one site of silicon after a halogen's etch, with no lattice to hold it. The etchant is met in ammonia and the SC-1 clean. Clusters and etchants are crossed systematically, so this needn't be a workable etch, and one step's rate isn't a film's etch rate.", "cluster_smiles": "[SiH3][Si:1]([SiH3])([SiH3])[Br:2]", "etchant_smiles": "[OH2:3].N", "numbered_atoms": "1 is the centre, 2 leaves it, and 3 or an atom like it attacks. Protons on N, O, S and halogens are free to move, so the names are of the starting forms.", "total_charge": 0, "method": {"search": "A learned potential (OrbMol-v2), with a correction for the solvent that we fitted to DFT, searched at random for the complexes, intermediates and saddles, with protons passing directly or by way of the other molecules. It kept only paths on which the named etchant breaks the named bond, though a water may bind the centre too, and which leave the cluster's other bonds whole. So an attack by another of the molecules, on another bond or on a capping group may be faster. Most of that search ran on a quicker network that we taught to copy the potential, which then refined the lowest. All structures are closed shells, so no path by way of radicals, or of the solid's own electrons and holes, was searched.", "structures_and_vibrations": "B3LYP-D4 in PySCF, in a C-PCM continuum of water with SMD's radii (but at least 2 Å for metals), then converged the lowest candidates, followed each saddle downhill to both its ends by relaxations in short steps, and gave the vibrations, by differences of its forces. Its basis is def2-SVP on H to F, and def2-TZVP on heavier atoms without the main groups' f functions, with diffuse functions on N, chalcogens and halogens. Every structure, vibration and energy here is from DFT or beyond. ", "energies": "Final energies are single points by PySCF, in the def2-TZVPD basis with density fitting, in SMD's continuum of water at 25 °C, with SMD18's radii for Br and I and at least 2 Å for each metal. Elements past Kr have def2's scalar-relativistic core potentials, and there is no other relativity, no spin–orbit coupling and no counterpoise correction. The second continuum is C-PCM, with 1.2 times the van der Waals radii (1.32 Å for H, and at least 2.4 Å for metals) and no surface tensions. The values in a vacuum are on the same structures. There most ions with two or more negative charges don't bind their last electrons, which only the basis holds in. CCSD(T) is a composite estimate of its basis limit in a vacuum, with ωB97M-V's solvation energy added: Hartree–Fock in quadruple zeta, MP2's correlation extrapolated from triple and quadruple zeta (both by PySCF), and Psi4's DLPNO-CCSD(T) less its local MP2 in triple zeta, with its normal cut-offs, but for a tight one on pairs and looser ones on triples. The bases are jun-cc-pV(n+d)Z for H, B to F and Al to Cl, cc-pwCVnZ for the d block, and aug-cc-pwCVnZ less its highest diffuse shell for the heavier p block, with core potentials from Cu on. The d block's outer cores and the heavier p block's d shells are correlated, and other cores are frozen. On 14 small reactions of ours, the local approximation was 0.014 eV (0.6% of their mean size) from canonical CCSD(T) on average, and at most 0.04 eV (3%), and bound every complex a little too weakly.", "charges_and_bond_orders": "Charges, Wiberg's bond orders (both in intrinsic atomic orbitals) and frontier levels are ωB97M-V's in SMD. Atoms are numbered by their lines in that point's own structure, and angles are in degrees.", "free_energies": "A free energy adds to each method's energy the zero-point and thermal terms of a rigid rotor and harmonic oscillator, with Grimme's free-rotor entropy for soft modes, at 1 mol/L. Each state is the lowest arrangement that was found for it, with no symmetry number or entropy of conformers, so values are for one bond. Changes of conformer and of hydrogen bonds, the moves of protons away from an intermediate's centre or within the reactants' and products' complexes, and a metal's uptake of water are all taken to be fast.", "barriers_and_rates": "The barrier is the largest rise in free energy along the path, from the separate reactants, their complex, or any intermediate that is reached before that rise's top. B3LYP-D4, with estimated thermal terms, judges which minima off the path are so reached. But where such a minimum seemed deep enough to raise the barrier, and its way in lay within about 30 kJ/mol of that top, ωB97M-V at 25 °C settles it for all methods. Every method's barrier is along the path that is lowest by ωB97M-V, which needn't be its own lowest. Rates are Eyring's, with no tunnelling or recrossing. The continuum is that of pure water at 25 °C at every temperature, which is a rough stand-in for a hot or concentrated bath, and its own entropy is counted in the energy. Bringing molecules together costs a gas's entropy here, so a barrier from the separate reactants probably grows too fast with temperature, by roughly 15 kJ/mol in 100 K, and these rates give no reliable activation energy."}, "known_errors": "These calculations missed their check against measurements, in every method. On 31 measured rates of molecules in water, ωB97M-V's barriers are 13 kJ/mol (17%) off on average, which is over a hundredfold in rate. It orders 49 of 53 clearly different pairs of molecules' rates rightly, but its differences are about as far off as the measured ones are large. Against 19 etch rates of Si, Ge and their compounds, each taken as one site's barrier, it's 27 kJ/mol (30%) off, and orders only 16 of 21 clear pairs rightly, so it doesn't predict selectivities. Its 22 activation energies are 30 kJ/mol (51%) too low on average. No molecule tested an oxidation, fluoride's attack on Si, or any bond of Si or Ge but Si–O, and nothing tested HfO₂, ZrO₂, a low-k film or any III–V compound but AlN. Water's own path also runs in such a bath, so a barrier above water's doesn't mean that this etchant slows the step. In our own tests, three new searches in place of the one, with an earlier and less thorough way of following them up, moved 102 barriers by 4 kJ/mol (6%) on average, 13 of them by over 10, and by at most 26. Converging and vibrating the structures again in a triple-zeta basis on every atom moved 21 smaller cases' barriers by 1.2 kJ/mol (1.4%) on average, and by at most 4. The forces leave out the grid's response. Adding it, on a finer grid, moved 34 structures' free energies by 0.3 kJ/mol on average (0.4% of a typical barrier), and by at most 3.", "separate_reactants": {"about": "The zero of every level is the cluster alone at 1 mol/L, and the etchant together with its waters at 1 mol/L, each in the continuum.", "cluster": {"centre": "Si2", "centre's_charge": 0.14, "centre's_neighbours": [{"atoms": "Si2–Br5", "group": "Br, which leaves", "length_ang": 2.303, "bond_order": 0.86, "charge": -0.32, "hydrogen_bonds_accepted": 0}, {"atoms": "Si2–Si1", "group": "SiH₃", "length_ang": 2.346, "bond_order": 0.97, "charge": 0.42, "angle_from_the_leaving_atom": 106}, {"atoms": "Si2–Si3", "group": "SiH₃", "length_ang": 2.346, "bond_order": 0.97, "charge": 0.42, "angle_from_the_leaving_atom": 106}, {"atoms": "Si2–Si4", "group": "SiH₃", "length_ang": 2.346, "bond_order": 0.97, "charge": 0.42, "angle_from_the_leaving_atom": 106}], "highest_filled_eV": -9.547, "lowest_empty_eV": 0.407}, "etchant_with_its_waters": {"molecules": "NH₃ + 4 H₂O", "highest_filled_eV": -10.638, "imaginary_modes_counted_as_real_per_cm": ["34i"]}}, "mechanism": "direct: no adduct of the new group was found to lie on the path", "lowest_path_found": [{"point": "the reactants' complex", "molecules": "Si₄H₉Br + NH₃ + 4 H₂O", "free_energy_at_25_C_kJ_per_mol": {"ωB97M-V": 28.0, "PBE0-D3(BJ)": 31.9, "r²SCAN-D4": 31.0, "LC-ωPBE-D3(BJ)": 30.5, "ωB97M-V in C-PCM": 31.4}, "energy_without_thermal_terms_by_ωB97M-V_kJ_per_mol": -36.2, "centre": "Si2", "centre's_charge": 0.17, "centre's_neighbours": [{"atoms": "Si2–Br5", "group": "Br, which leaves", "length_ang": 2.386, "bond_order": 0.72, "charge": -0.41, "hydrogen_bonds_accepted": 0}, {"atoms": "Si2–Si1", "group": "SiH₃", "length_ang": 2.343, "bond_order": 0.98, "charge": 0.43, "angle_from_the_leaving_atom": 97}, {"atoms": "Si2–Si3", "group": "SiH₃", "length_ang": 2.344, "bond_order": 0.98, "charge": 0.42, "angle_from_the_leaving_atom": 96}, {"atoms": "Si2–Si4", "group": "SiH₃", "length_ang": 2.345, "bond_order": 0.97, "charge": 0.44, "angle_from_the_leaving_atom": 102}]}, {"point": "held point 1", "what": "No lower saddle was found for this part, in which Si2–O10 forms, Si2–Br5 breaks and H30 moves from O10 to N7. In its place this is the structure relaxed with Si2–O10 held apart, from which DFT falls to the bonded side when it's let go.", "force_left_on_that_bond_eV_per_ang": 0.14, "free_energy_at_25_C_kJ_per_mol": {"ωB97M-V": 29.7, "PBE0-D3(BJ)": 31.9, "r²SCAN-D4": 31.3, "LC-ωPBE-D3(BJ)": 30.8, "ωB97M-V in C-PCM": 32.5}, "energy_without_thermal_terms_by_ωB97M-V_kJ_per_mol": -28.4, "centre": "Si2", "centre's_charge": 0.14, "centre's_neighbours": [{"atoms": "Si2–Br5", "group": "Br, which leaves", "length_ang": 2.318, "bond_order": 0.84, "charge": -0.34, "hydrogen_bonds_accepted": 0}, {"atoms": "Si2–Si1", "group": "SiH₃", "length_ang": 2.349, "bond_order": 0.97, "charge": 0.42, "angle_from_the_leaving_atom": 104}, {"atoms": "Si2–Si3", "group": "SiH₃", "length_ang": 2.354, "bond_order": 0.97, "charge": 0.43, "angle_from_the_leaving_atom": 106}, {"atoms": "Si2–Si4", "group": "SiH₃", "length_ang": 2.345, "bond_order": 0.98, "charge": 0.42, "angle_from_the_leaving_atom": 104}, {"atoms": "Si2–O10", "group": "OH₂", "length_ang": 3.365, "bond_order": 0, "charge": -0.79, "hydrogen_bonds_accepted": 1, "angle_from_the_leaving_atom": 170}]}, {"point": "the products' complex", "molecules": "Si₄H₁₀O + Br⁻ + NH₄⁺ + 3 H₂O", "free_energy_at_25_C_kJ_per_mol": {"ωB97M-V": -45.3, "PBE0-D3(BJ)": -46.8, "r²SCAN-D4": -51.3, "LC-ωPBE-D3(BJ)": -43.6, "ωB97M-V in C-PCM": -51.4}, "energy_without_thermal_terms_by_ωB97M-V_kJ_per_mol": -111.6, "centre": "Si2", "centre's_charge": 0.49, "centre's_neighbours": [{"atoms": "Si2–Br5", "group": "Br, which leaves", "length_ang": 5.916, "bond_order": 0, "charge": -0.81, "hydrogen_bonds_accepted": 3}, {"atoms": "Si2–Si1", "group": "SiH₃", "length_ang": 2.354, "bond_order": 0.96, "charge": 0.37}, {"atoms": "Si2–Si3", "group": "SiH₃", "length_ang": 2.349, "bond_order": 0.97, "charge": 0.38}, {"atoms": "Si2–Si4", "group": "SiH₃", "length_ang": 2.354, "bond_order": 0.96, "charge": 0.37}, {"atoms": "Si2–O10", "group": "OH", "length_ang": 1.677, "bond_order": 0.73, "charge": -0.87, "hydrogen_bonds_accepted": 2}]}], "barrier": {"at_25_C_kJ_per_mol": {"ωB97M-V": 29.7, "PBE0-D3(BJ)": 31.9, "r²SCAN-D4": 31.3, "LC-ωPBE-D3(BJ)": 30.8, "ωB97M-V in C-PCM": 32.5}, "range_over_the_methods_kJ_per_mol": 2.8, "that_range_as_percent_of_ωB97M-V's_barrier": 9, "by_ωB97M-V_it_runs": "from the separate reactants to held point 1", "its_parts_by_ωB97M-V_kJ_per_mol": {"energy_in_a_vacuum": -60.0, "the_continuum": 31.6, "zero_point_energy": 5.4, "thermal_enthalpy": 1.8, "minus_T_times_entropy": 50.8}, "the_same_rise_by_the_structures'_B3LYP-D4_kJ_per_mol": 38.8}, "rates": [{"celsius": 25, "barrier_by_ωB97M-V_kJ_per_mol": 29.7, "log10_of_the_rate_per_second_with_1_mol_per_L_of_etchant": {"ωB97M-V": 7.6, "PBE0-D3(BJ)": 7.2, "r²SCAN-D4": 7.3, "LC-ωPBE-D3(BJ)": 7.4, "ωB97M-V in C-PCM": 7.1}, "log10_of_the_dilute_rate_constant_from_the_separate_reactants_by_ωB97M-V_L_per_mol_s": 7.6}, {"celsius": 80, "barrier_by_ωB97M-V_kJ_per_mol": 39.8, "log10_of_the_rate_per_second_with_1_mol_per_L_of_etchant": {"ωB97M-V": 7.0, "PBE0-D3(BJ)": 6.6, "r²SCAN-D4": 6.7, "LC-ωPBE-D3(BJ)": 6.8, "ωB97M-V in C-PCM": 6.6}}], "another_path": {"mechanism": "associative: the centre takes a new group, and the bond breaks afterwards", "points": ["the reactants' complex", {"point": "held point 2", "what": "No lower saddle was found for this part, in which Si2–O6 forms. In its place this is the structure relaxed with Si2–O6 held apart, from which DFT falls to the bonded side when it's let go.", "force_left_on_that_bond_eV_per_ang": 0.11, "free_energy_at_25_C_kJ_per_mol": {"ωB97M-V": 30.0, "PBE0-D3(BJ)": 33.0, "r²SCAN-D4": 31.8, "LC-ωPBE-D3(BJ)": 31.4, "ωB97M-V in C-PCM": 34.5}, "energy_without_thermal_terms_by_ωB97M-V_kJ_per_mol": -30.5, "centre": "Si2", "centre's_charge": 0.14, "centre's_neighbours": [{"atoms": "Si2–Br5", "group": "Br, which leaves", "length_ang": 2.322, "bond_order": 0.83, "charge": -0.34, "hydrogen_bonds_accepted": 0}, {"atoms": "Si2–Si1", "group": "SiH₃", "length_ang": 2.346, "bond_order": 0.98, "charge": 0.42, "angle_from_the_leaving_atom": 102}, {"atoms": "Si2–Si3", "group": "SiH₃", "length_ang": 2.354, "bond_order": 0.97, "charge": 0.43, "angle_from_the_leaving_atom": 106}, {"atoms": "Si2–Si4", "group": "SiH₃", "length_ang": 2.346, "bond_order": 0.98, "charge": 0.42, "angle_from_the_leaving_atom": 102}, {"atoms": "Si2–O6", "group": "OH₂", "length_ang": 3.366, "bond_order": 0, "charge": -0.84, "hydrogen_bonds_accepted": 0, "angle_from_the_leaving_atom": 171}]}, {"point": "intermediate 1", "what": "an adduct", "molecules": "Si₄H₁₁OBr + NH₃ + 3 H₂O", "free_energy_at_25_C_kJ_per_mol": {"ωB97M-V": 9.7, "PBE0-D3(BJ)": 11.2, "r²SCAN-D4": 9.5, "LC-ωPBE-D3(BJ)": 10.9, "ωB97M-V in C-PCM": 6.2}, "energy_without_thermal_terms_by_ωB97M-V_kJ_per_mol": -59.9, "centre": "Si2", "centre's_charge": 0.33, "centre's_neighbours": [{"atoms": "Si2–Br5", "group": "Br, which leaves", "length_ang": 2.862, "bond_order": 0.27, "charge": -0.68, "hydrogen_bonds_accepted": 0}, {"atoms": "Si2–Si1", "group": "SiH₃", "length_ang": 2.338, "bond_order": 0.98, "charge": 0.41, "angle_from_the_leaving_atom": 81}, {"atoms": "Si2–Si3", "group": "SiH₃", "length_ang": 2.338, "bond_order": 0.98, "charge": 0.42, "angle_from_the_leaving_atom": 81}, {"atoms": "Si2–Si4", "group": "SiH₃", "length_ang": 2.341, "bond_order": 0.98, "charge": 0.39, "angle_from_the_leaving_atom": 81}, {"atoms": "Si2–O6", "group": "OH₂", "length_ang": 1.848, "bond_order": 0.47, "charge": -0.73, "hydrogen_bonds_accepted": 0, "angle_from_the_leaving_atom": 178}]}, {"point": "saddle 1", "what": "Between the two ends of its descents, Si2–Br5 breaks, H27 moves from O9 to N7 and H30 moves from O10 to O9.", "unstable_mode_per_cm": "760i", "that_mode_mostly_changes": ["O9–H30", "O10–H30", "N7–H27"], "free_energy_at_25_C_kJ_per_mol": {"ωB97M-V": 6.0, "PBE0-D3(BJ)": 2.9, "r²SCAN-D4": -1.9, "LC-ωPBE-D3(BJ)": 3.3, "ωB97M-V in C-PCM": 2.2}, "energy_without_thermal_terms_by_ωB97M-V_kJ_per_mol": -53.8, "note": "By ωB97M-V, with the thermal terms, it lies under a neighbouring minimum, and so is no barrier from that side.", "centre": "Si2", "centre's_charge": 0.38, "centre's_neighbours": [{"atoms": "Si2–Br5", "group": "Br, which leaves", "length_ang": 3.006, "bond_order": 0.19, "charge": -0.73, "hydrogen_bonds_accepted": 0}, {"atoms": "Si2–Si1", "group": "SiH₃", "length_ang": 2.344, "bond_order": 0.97, "charge": 0.38, "angle_from_the_leaving_atom": 78}, {"atoms": "Si2–Si3", "group": "SiH₃", "length_ang": 2.34, "bond_order": 0.98, "charge": 0.4, "angle_from_the_leaving_atom": 78}, {"atoms": "Si2–Si4", "group": "SiH₃", "length_ang": 2.341, "bond_order": 0.98, "charge": 0.41, "angle_from_the_leaving_atom": 78}, {"atoms": "Si2–O10", "group": "OH₂", "length_ang": 1.782, "bond_order": 0.55, "charge": -0.78, "hydrogen_bonds_accepted": 0, "angle_from_the_leaving_atom": 178}], "other_changing_bonds": [{"atoms": "N7–H27", "length_ang": 1.45, "bond_order": 0.31}, {"atoms": "O9–H27", "length_ang": 1.103, "bond_order": 0.55}, {"atoms": "O9–H30", "length_ang": 1.25, "bond_order": 0.38}, {"atoms": "O10–H30", "length_ang": 1.17, "bond_order": 0.46}]}, "the products' complex"], "barrier_at_25_C_kJ_per_mol": {"ωB97M-V": 30.0, "PBE0-D3(BJ)": 33.0, "r²SCAN-D4": 31.8, "LC-ωPBE-D3(BJ)": 31.4, "ωB97M-V in C-PCM": 34.5}}, "net_reaction": {"about": "That bond's reaction with the neutral reagent, between separate molecules in the continuum with no explicit water, each at 1 mol/L but for water, which is pure. Against eight measured equilibria, ωB97M-V's net reactions are 28 kJ/mol (109%) too favourable for the four in which HF replaces a borate's OH, and 6 (47%) off on average for the rest.", "smiles": "O + [SiH3][Si]([SiH3])([SiH3])Br >> Br + O[Si]([SiH3])([SiH3])[SiH3]", "free_energy_at_25_C_kJ_per_mol": {"ωB97M-V": 26.5, "PBE0-D3(BJ)": 33.8, "r²SCAN-D4": 24.9, "LC-ωPBE-D3(BJ)": 29.1, "CCSD(T)": 30.1, "ωB97M-V in C-PCM": 20.0}, "energy_without_thermal_terms_by_ωB97M-V_kJ_per_mol": 43.5}, "starts_in_the_search": 10817, "doubts": ["Some of these results are doubtful; see the notes after them."], "series": ["Si–Br, with H or SiH₃ on the centre, in which what changes is the number of SiH₃ groups on the centre", "Si(SiH₃)₃–Br with each etchant"], "structures_ang": {"the separate cluster": ["Si 1.921 -0.595 1.038", "Si -0.146 0.277 0.353", "Si -1.798 -1.371 0.111", "Si 0.032 1.670 -1.526", "Br -0.856 1.632 2.076", "H 1.742 -1.371 2.292", "H 2.877 0.517 1.278", "H 2.455 -1.486 -0.024", "H -1.923 -2.139 1.376", "H -3.098 -0.729 -0.208", "H -1.415 -2.291 -0.992", "H 0.496 0.867 -2.688", "H -1.294 2.265 -1.833", "H 1.008 2.754 -1.251"], "the reactants' complex": ["Si -2.645 1.149 -0.762", "Si -1.679 -0.979 -0.600", "Si 0.455 -1.331 -1.505", "Si -2.268 -2.331 1.224", "Br -2.893 -1.991 -2.388", "O 1.196 2.002 0.578", "N 0.972 2.345 -2.152", "O 3.465 0.488 1.250", "O 1.785 -1.439 2.323", "O -0.351 0.035 1.412", "H -4.118 1.008 -0.622", "H -2.351 1.697 -2.113", "H -2.154 2.104 0.262", "H 0.497 -0.737 -2.866", "H 0.647 -2.801 -1.630", "H 1.560 -0.772 -0.695", "H -1.091 -3.136 1.643", "H -2.707 -1.496 2.371", "H -3.371 -3.257 0.861", "H 2.061 1.568 0.751", "H 1.128 2.105 -0.420", "H 0.039 2.169 -2.533", "H 1.615 1.745 -2.675", "H 1.209 3.309 -2.399", "H 4.009 0.847 1.967", "H 2.945 -0.244 1.664", "H 0.953 -0.996 2.025", "H 1.816 -2.272 1.829", "H 0.194 0.818 1.089", "H -0.919 0.393 2.112"], "held point 1": ["Si -2.336 1.254 -1.196", "Si -1.412 -0.862 -1.627", "Si -1.446 -2.362 0.187", "Si 0.681 -0.801 -2.683", "Br -2.822 -1.759 -3.233", "O 1.774 2.246 -0.131", "N -1.860 1.150 2.618", "O 3.887 0.496 0.159", "O 2.375 -1.300 1.590", "O 0.241 0.234 1.092", "H -2.843 1.811 -2.478", "H -1.333 2.187 -0.630", "H -3.474 1.120 -0.251", "H -2.227 -3.564 -0.212", "H -2.092 -1.757 1.377", "H -0.068 -2.795 0.527", "H 1.739 -0.400 -1.726", "H 0.988 -2.156 -3.212", "H 0.650 0.161 -3.816", "H 2.581 1.676 -0.084", "H 1.575 2.322 -1.076", "H -2.119 2.112 2.389", "H -1.695 1.123 3.627", "H -2.688 0.576 2.441", "H 4.598 0.821 0.732", "H 3.423 -0.201 0.689", "H 1.527 -0.789 1.476", "H 2.223 -2.138 1.128", "H 0.658 1.012 0.662", "H -0.505 0.584 1.663"], "the products' complex": ["Si 1.004 2.825 -1.780", "Si 0.236 0.612 -1.545", "Si -2.095 0.521 -1.822", "Si 1.310 -0.780 -3.110", "Br 1.301 -1.573 3.848", "O -0.405 -2.413 1.044", "N -0.864 0.658 2.424", "O -2.825 -1.309 1.800", "O 2.826 -0.207 1.244", "O 0.507 0.053 0.013", "H 0.330 3.723 -0.804", "H 0.714 3.313 -3.155", "H 2.472 2.903 -1.550", "H -2.771 1.350 -0.788", "H -2.584 -0.877 -1.700", "H -2.461 1.041 -3.166", "H 0.806 -2.176 -3.008", "H 1.057 -0.283 -4.488", "H 2.780 -0.796 -2.875", "H -0.110 -1.620 0.546", "H 0.091 -2.340 1.887", "H -0.383 0.655 1.501", "H -0.237 0.189 3.104", "H -1.080 1.612 2.727", "H -2.037 -1.838 1.522", "H -3.214 -1.802 2.538", "H 3.431 -0.845 0.831", "H 2.493 -0.659 2.055", "H 1.437 -0.021 0.381", "H -1.732 0.086 2.328"], "held point 2": ["Si 0.715 -2.155 -1.903", "Si -0.062 0.027 -2.277", "Si -2.395 0.182 -2.551", "Si 0.839 1.707 -0.911", "Br 0.862 0.525 -4.348", "O -1.838 -0.768 0.470", "N 2.996 -0.694 1.031", "O -2.498 1.748 1.578", "O -0.391 1.260 3.280", "O 0.485 -1.010 2.023", "H 0.208 -2.722 -0.631", "H 2.201 -2.145 -1.878", "H 0.262 -3.006 -3.034", "H -2.980 1.139 -1.579", "H -2.674 0.682 -3.924", "H -3.036 -1.147 -2.398", "H 0.440 1.549 0.505", "H 0.350 3.018 -1.414", "H 2.321 1.677 -1.016", "H -1.000 -0.910 0.960", "H -2.138 0.114 0.776", "H 3.311 0.272 1.153", "H 3.135 -0.922 0.044", "H 3.649 -1.280 1.557", "H -1.753 1.658 2.223", "H -2.234 2.473 0.992", "H -0.045 0.416 2.895", "H -0.659 1.038 4.184", "H 0.513 -1.815 2.563", "H 1.415 -0.910 1.632"], "intermediate 1": ["Si 0.563 -2.221 -1.743", "Si -0.480 -0.151 -1.432", "Si -2.478 0.246 -2.580", "Si 0.877 1.703 -0.981", "Br 0.592 0.276 -4.051", "O -1.196 -0.473 0.240", "N 2.988 -0.689 1.094", "O -2.477 1.402 1.436", "O -0.528 1.307 3.322", "O 0.519 -0.940 2.066", "H 0.353 -3.088 -0.547", "H 2.028 -2.056 -1.920", "H 0.000 -2.932 -2.917", "H -3.632 0.175 -1.636", "H -2.485 1.598 -3.193", "H -2.699 -0.775 -3.634", "H 0.782 2.064 0.464", "H 0.443 2.887 -1.764", "H 2.304 1.420 -1.275", "H -0.516 -0.728 0.974", "H -1.769 0.273 0.652", "H 3.301 0.284 1.143", "H 3.092 -0.981 0.119", "H 3.660 -1.239 1.636", "H -1.828 1.489 2.184", "H -2.432 2.242 0.953", "H -0.102 0.484 2.984", "H -0.814 1.095 4.224", "H 0.456 -1.810 2.490", "H 1.477 -0.864 1.691"], "saddle 1": ["Si -1.734 -1.344 -0.103", "Si -0.080 -0.306 -1.399", "Si -0.508 1.907 -2.030", "Si 0.934 -1.668 -3.010", "Br -2.306 -0.648 -3.389", "O 2.212 -2.167 0.975", "N -1.426 2.422 1.686", "O 1.276 -1.007 3.270", "O 0.873 1.312 1.716", "O 1.251 -0.058 -0.240", "H -2.961 -0.514 0.007", "H -1.218 -1.532 1.287", "H -2.097 -2.690 -0.615", "H -0.270 2.125 -3.478", "H 0.418 2.817 -1.290", "H -1.890 2.323 -1.686", "H 1.016 -0.997 -4.333", "H 2.335 -1.970 -2.585", "H 0.234 -2.968 -3.159", "H 1.719 -2.971 0.746", "H 1.870 -1.891 1.864", "H -1.435 3.275 1.119", "H -1.723 2.686 2.629", "H -2.149 1.805 1.307", "H 1.078 -0.147 2.837", "H 0.413 -1.349 3.550", "H -0.115 1.801 1.700", "H 1.545 2.008 1.798", "H 1.659 -0.900 0.146", "H 1.078 0.643 0.680"]}, "notes_on_the_results": {"doubts": ["The highest point of the climb is held point 1, and no saddle, so the barrier is only a rough one."]}, "run_times": ["search by a learned potential (OrbMol-v2) plus a model of solvation (30 atoms): 751 s on 32 vCPUs (AMD EPYC).", "convergence of saddles, with the descents to their ends, by B3LYP-D4 in C-PCM water, in PySCF, 3 runs (30 atoms): 653 to 975 s each on 16 vCPUs (AMD EPYC).", "relaxation of the lowest candidates by B3LYP-D4 in C-PCM water, in PySCF, 4 runs (30 atoms): 76 to 551 s each on 16 vCPUs (AMD EPYC).", "vibrations by B3LYP-D4 in C-PCM water, in PySCF, 6 runs (30 atoms): 652 to 959 s each on 32 vCPUs (AMD EPYC, Intel Xeon).", "search by a learned potential (OrbMol-v2) plus a model of solvation, 3 runs (14 to 16 atoms): 21 to 433 s each on 16 vCPUs (AMD EPYC).", "relaxation of the lowest candidates by B3LYP-D4 in C-PCM water, in PySCF (14 atoms): 30 s on 8 vCPUs (Intel Xeon).", "vibrations by B3LYP-D4 in C-PCM water, in PySCF, 2 runs (14 to 15 atoms): 125 to 174 s each on 16 vCPUs (AMD EPYC, Intel Xeon).", "relaxation of the lowest candidates by B3LYP-D4 in C-PCM water, in PySCF, 4 runs (2 to 16 atoms): 16 to 155 s each on 4 vCPUs (AMD EPYC).", "vibrations by B3LYP-D4 in C-PCM water, in PySCF, 3 runs (2 to 16 atoms): 7 to 267 s each on 4 vCPUs (AMD EPYC).", "search by a learned potential (OrbMol-v2) plus a model of solvation, 2 runs (2 to 3 atoms): 10 to 18 s each on 4 vCPUs (AMD EPYC).", "def2-TZVPD single points in PySCF, in four functionals in SMD water, and in ωB97M-V also in C-PCM and a vacuum, 6 runs (30 atoms): 516 to 629 s each on 8 vCPUs (AMD EPYC, Intel Xeon).", "def2-TZVPD single points in PySCF, in four functionals in SMD water, and in ωB97M-V also in C-PCM and a vacuum, 5 runs (2 to 16 atoms): 16 to 177 s each on 4 vCPUs (AMD EPYC, Intel Xeon)."]}